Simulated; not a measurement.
{"formula": "MnPt6Zn", "space_group": "P4/mmm", "property": "magnetic ground state among collinear orders", "method": {"name": "r²SCAN", "program": "dft", "known_error": "On metals of V to Ni other than oxides and halides in our tests, it told rightly whether a magnet has a net moment or is an antiferromagnet in 82 of 96, made strong magnets' net moments 14% too large on average, and gave moments to 13 of 22 that have no magnetic order. Its competing phases and elements may have used any of our builds. Put on one zero, their energies agreed within 0.13 meV per atom in nine of ten, but about one magnetic run in fifty ended in another state."}, "notes": ["The moments are spins alone, and a site's is that within a sphere whose radius is about 0.4 of its atom's shortest bond.", "A label such as Pt1 counts that element's sites, in the structure's order.", "The values with spin–orbit coupling rest on a further run, with no atom moved and the spins started along c. All the others leave it out.", "The polarisation is averaged over about 0.1 eV.", "Moments that are too large can reverse the polarisation's sign, as they do in iron.", "In our tests r²SCAN made most magnetic metals' net moments too large, a few by over half. A weak moment can be several times too large, and even a large one may not be real."], "caution": "Some of these results are doubtful; see the notes after them.", "values": {"magnetic_order": "ferromagnetic", "kind_of_order_is_decided_in_this_method": true, "net_moment_μB_per_formula_unit": 4.33, "magnetisation_T": 0.43, "site_moments_μB": {"Mn": 4.04, "Pt1": 0.11, "Pt3": 0.07}, "spin_polarisation_at_fermi_level_percent": 13, "with_spin_orbit": {"sizes_of_spin_moments_μB": {"Mn": 4.03}, "net_spin_moment_μB_per_formula_unit": 4.29}, "without_it_on_the_same_k_points": {"sizes_of_spin_moments_μB": {"Mn": 4.05}, "net_spin_moment_μB_per_formula_unit": 4.25}, "list_of_orders": [{"order": "parallel spins", "energy_meV_per_magnetic_atom": 0}, {"order": "spins opposed in none of the Mn–Mn pairs at 3.91 Å and half at 7.76 Å", "energy_meV_per_magnetic_atom": 26}, {"order": "spins opposed in none of the Mn–Mn pairs at 3.91 Å and all at 7.76 Å", "energy_meV_per_magnetic_atom": 35}, {"order": "spins opposed in half of the Mn–Mn pairs at 3.91 Å and none at 7.76 Å", "energy_meV_per_magnetic_atom": 53}, {"order": "spins opposed in all of the Mn–Mn pairs at 3.91 Å and none at 7.76 Å", "energy_meV_per_magnetic_atom": 104}]}, "structure": {"cell": {"a": 3.905, "c": 7.785}, "sites": [["Mn", "1a", 0, 0, 0], ["Pt", "1c", 0.5, 0.5, 0], ["Pt", "1d", 0.5, 0.5, 0.5], ["Pt", "4i", 0, 0.5, 0.2507], ["Zn", "1b", 0, 0, 0.5]], "relaxed_in": "r²SCAN", "starting_structure": "a calculated one from the Alexandria database"}, "ground_state": {"method": "r²SCAN", "program": "dft", "energy_above_hull_meV_per_atom": 0}, "notes_on_the_results": {"notes": ["By their coarse meshes of k-points, the list's energies can be several meV off.", "This is the lowest state found from seven collinear starts. The list's distances and energies, per Mn, are from rougher runs with fewer k-points, on the structure relaxed from parallel spins. With the full k-points, and relaxed only where that promised a gain, the best other state of short period (spins opposed in none of the pairs at 3.91 Å and all at 7.76 Å) lies 36 meV per Mn higher. An order that turns over less often, as with two layers up and two down, or unevenly, as with one spin in four, lies closer to parallel spins, at +26 meV per Mn in the rougher runs, but isn't counted as the best other state. The list leaves out further states, from +63 up."]}}